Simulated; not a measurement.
{"formula": "FePt12Ga3", "space_group": "P4/mmm", "property": "magnetic ground state among collinear orders", "method": {"name": "r²SCAN", "program": "dft", "known_error": "On metals of V to Ni other than oxides and halides in our tests, it told rightly whether a magnet has a net moment or is an antiferromagnet in 82 of 96, made strong magnets' net moments 14% too large on average, and gave moments to 13 of 22 that have no magnetic order. Its competing phases and elements may have used any of our builds. Put on one zero, their energies agreed within 0.13 meV per atom in nine of ten, but about one magnetic run in fifty ended in another state."}, "notes": ["The moments are spins alone, and a site's is that within a sphere whose radius is about 0.4 of its atom's shortest bond.", "A label such as Pt4 counts that element's sites, in the structure's order.", "The values with spin–orbit coupling rest on a further run, with no atom moved and the spins started along c. All the others leave it out.", "r²SCAN puts the magnetic metals Cr, Fe and Co too low in energy beside many of their compounds, so one that has been made can seem unstable, most of all where that element is among its competing phases.", "Plain r²SCAN's moments in the antiferromagnetic metals that we tested were about right where the measured ones are large, but 1 to 2 μB too high where those are about 2 μB or less. Plain r²SCAN also gives moments, small or large, to many metals that have no magnetic order."], "caution": "Some of these results are doubtful; see the notes after them.", "structure": {"cell": {"a": 3.901, "c": 15.624}, "sites": [["Fe", "1a", 0, 0, 0], ["Pt", "1c", 0.5, 0.5, 0], ["Pt", "1d", 0.5, 0.5, 0.5], ["Pt", "2h", 0.5, 0.5, 0.2492], ["Pt", "4i", 0, 0.5, 0.1233], ["Pt", "4i", 0, 0.5, 0.3747], ["Ga", "1b", 0, 0, 0.5], ["Ga", "2g", 0, 0, 0.2506]], "relaxed_in": "r²SCAN", "starting_structure": "a calculated one from the Alexandria database"}, "values": {"magnetic_order": "antiferromagnetic", "kind_of_order_is_decided_in_this_method": true, "net_moment_μB_per_formula_unit": 0.0, "site_moments_μB": {"Fe": [3.64, -3.64], "Pt4": [0.1, -0.1, 0.0]}, "with_spin_orbit": {"sizes_of_spin_moments_μB": {"Fe": 3.62}}, "without_it_on_the_same_k_points": {"sizes_of_spin_moments_μB": {"Fe": 3.64}}, "list_of_orders": [{"order": "the ground state's order (spins opposed in half of the Fe–Fe pairs at 3.90 Å and all at 15.61 Å)", "energy_meV_per_magnetic_atom": -49}, {"order": "spins opposed in half of the Fe–Fe pairs at 3.90 Å and none at 15.61 Å", "energy_meV_per_magnetic_atom": -48}, {"order": "spins opposed in all of the Fe–Fe pairs at 3.90 Å and none at 15.61 Å", "energy_meV_per_magnetic_atom": -19.6}, {"order": "spins opposed in all of the Fe–Fe pairs at 3.90 Å and all at 15.61 Å", "energy_meV_per_magnetic_atom": -13.1}, {"order": "parallel spins", "energy_meV_per_magnetic_atom": 0}]}, "ground_state": {"method": "r²SCAN", "program": "dft", "energy_above_hull_meV_per_atom": 14}, "notes_on_the_results": {"notes": ["By their coarse meshes of k-points, the list's energies can be several meV off.", "Spins are opposed in half of the Fe–Fe pairs at 3.90 Å and in all at 5.52 Å. The spins form alternating (101) layers, 3.8 Å apart.", "This is the lowest state found from eight collinear starts. The list's distances and energies, per Fe, are from rougher runs with fewer k-points, on the structure relaxed from parallel spins. With the two compared states relaxed and with the full k-points, this state lies 51 meV per Fe below parallel spins. The list leaves out further states, from +7.0 up."]}}